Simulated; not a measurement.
{"formula": "Ca2Pd2In", "space_group": "C2/c", "property": "surface energy and work function", "of": {"face": "(1 1 -1)", "termination": "In, with Ca at 0.22 Å beneath it as cut"}, "method": {"name": "r²SCAN on a slab", "program": "dft", "known_error": "In our r²SCAN tests, work functions were 0.2 eV too low on average and up to 0.7 (37 faces of 16 crystals), and five elements' mean surface energies within 21% of measurement; compounds' are untested."}, "notes": ["The surface stress is rough: in our test on one face of a metal, it went from 0.8 to 1.9 N/m with the mesh and the thickness.", "The cut breaks 15.5 Ca–In (3.41 to 3.45 Å), 11.7 Ca–Pd (3.04 to 3.24 Å), 9.7 Ca–Ca (3.66 to 3.76 Å), 3.9 Pd–In (2.70 Å) and 1.9 Pd–Pd (3.13 Å) bonds per nm², for the two new faces together.", "The slab is bare and stoichiometric. A learned potential (PET-OMat) chose its cut and starting positions, from which r²SCAN relaxed it. A reconstruction may have been missed, and no other thickness was tried."], "values": {"surface_energy_J_per_m2": 0.92, "work_function_eV": 3.27, "tensile_surface_stress_averaged_over_directions_N_per_m": 0.9, "outer_atoms_move_out_from_slab_middle_A": {"In": -0.05}}, "structure": {"cell": {"a": 10.15, "b": 5.73, "c": 8.159, "beta": 104.76}, "sites": [["Ca", "8f", 0.1489, 0.1472, 0.1494], ["Pd", "8f", 0.1337, 0.362, 0.5028], ["In", "4e", 0, 0.652, 0.25]], "relaxed_in": "r²SCAN", "starting_structure": "a calculated one from the Materials Project", "slab": {"atoms": 30, "thickness_A": 13.4, "surface_cell": {"a": 5.83, "b": 8.91, "gamma": 82.3}}}, "ground_state": {"method": "r²SCAN", "program": "dft", "energy_above_hull_meV_per_atom": 0, "magnetic_order": "none"}, "run_times": {"this_property": ["The learned potential PET-OMat, first guess at the structure, which DFT may not use (10 atoms): 6 s on 4 vCPUs (AMD EPYC).", "The learned potential PET-OMat, screening and relaxations of candidate slabs, 4 runs (at most 112 atoms): from 39 s (1 face) to 3.0 min (15 faces) on 16 vCPUs (AMD EPYC), summing to 5.7 min.", "r²SCAN relaxation in a fixed cell, 5 runs (cell with vacuum): from 47 s to 1.9 min (both of those: 30 atoms, 35 k-points, 4 steps) on 16 vCPUs (AMD EPYC), summing to 6.3 min.", "r²SCAN single point, 9 runs: from 24 s (10 atoms, 900 k-points) to 2.9 min (40 atoms, 60 k-points, cell with vacuum) on 16 vCPUs (AMD EPYC), summing to 12 min.", "Together these used 6.4 vCPU-hours.", "These runs were for 5 cuts of its faces together."]}}